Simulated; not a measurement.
{"formula": "ZnInGaO4", "space_group": "R3m", "property": "a dopant's or impurity's charge states, levels and formation energy", "of": {"defect": "interstitial Mg"}, "series": ["Guests between the atoms in ZnInGaO4 (R3m)", "Mg between the atoms in different crystals"], "results": {"r²SCAN": {"method": {"name": "r²SCAN supercell at one k-point, searched from several starting structures in PBEsol, corrected for its size, and set against HSE06's band edges, with the energies of the states that are stable or nearly so from a larger supercell of 175 atoms", "program": "VASP 6.6.1 for the supercells and the alignment of the band edges, and our DFT code for the host's permittivities, gap in HSE06 and competing phases, with our own scripts for the search, the relaxations and the size correction", "known_error": "As it's run here, against 10 measured levels of interstitials (all in Si or Ge), this method was 0.08 eV off on average, or 7% of the gap (18% at worst), where guessing mid-gap is 27% off. Any that it didn't find in the gap (2) count as at its edge. That passed our mark. The tests of the method as it's run here weren't blind: the calculation, and our rules for which values count, were refined after results on those cases had been seen, though nothing was fitted to them. Formation energies were checked only for 8 interstitial 3d metals in Si, and were 0.43 eV (16%) from measured ones on average, and mostly too low.", "formation_energies": "They are VASP's, all lowered by 0.04 eV, which is our DFT code's difference from it on single points at a charge of +2, each with its own elements. That is because VASP's PAW files here are lighter."}, "values": {"host_band_gap_in_HSE06_eV": 3.03, "stable_charges": [2, 1, 0], "further_charges_may_be_stable": true, "transition_levels": [{"charges": "+2/+1", "rests_on": "a hydrogen-like model with r²SCAN's band mass", "above_valence_band_eV": 2.92, "below_conduction_band_eV": 0.11, "kind": "shallow donor"}, {"charges": "+1/0", "rests_on": "a hydrogen-like model with r²SCAN's band mass", "above_valence_band_eV": 3.0, "below_conduction_band_eV": 0.03, "kind": "shallow donor"}], "formation_energy_with_fermi_level_at_valence_band_top_eV": {"+2": -3.13, "+1": -0.21, "0": 2.79}, "formation_energy_with_fermi_level_in_mid_gap_eV": -0.1, "growth_for_these_energies": {"favours_the_defect": "most", "chemical_potentials_from_elements_at_0_K_eV": {"Mg": -2.87}, "in_equilibrium_with": ["the phases into which the crystal would decompose, in its place", "solid InO from Alexandria", "solid In₂O₃ from the Materials Project", "solid MgO from the Materials Project"]}}, "bader_charges": {"method": "Bader's partition of r²SCAN's density in our DFT code, on VASP's structures and spins, in units of e. They are usually much smaller than formal charges.", "by_the_cell's_charge": {"+2": {"guest": 1.73, "nearest_neighbours": [{"element": "Zn", "count": 3, "mean_charge": 1.28, "in_the_perfect_crystal": 1.32}, {"element": "O", "count": 6, "mean_charge": -1.36, "in_the_perfect_crystal": -1.3}]}}}, "second_code": {"method": "Our DFT code repeated the stable states in r²SCAN as single points on VASP's structures and spins, with its own PAW files and its own energies of the elements. It then searched each for a lower electronic state, with the spin free and the atoms held. The structures, the band edges, any change in a larger supercell and any hydrogen-like estimate are taken from the first calculation, so those aren't checked.", "formation_energy_from_the_elements_in_mid_gap": {"VASP_eV": -2.93, "dft_eV": -2.98, "difference_as_percent": -1.5}, "search_by_charge": {"+2": "It found no state more than 0.05 eV lower."}}}, "HSE06": {"method": {"name": "HSE06 supercell at one k-point, with the atoms relaxed from where r²SCAN left them after a search in PBEsol, and corrected for its size, with r²SCAN's changes of energy in a larger supercell of 175 atoms", "program": "Our DFT code, after the semilocal runs in VASP 6.6.1, with our own scripts for the search, the relaxations and the size correction", "known_error": "As it's run here, against 9 measured levels of interstitials (all in Si or Ge), this method was 0.13 eV off on average, or 12% of the gap (28% at worst), where guessing mid-gap is 26% off. Any that it didn't find in the gap (2) count as at its edge. That missed our pass mark, since it lacked over a fifth of the levels. It gave no value for 1 more. The tests of the method as it's run here weren't blind: the calculation, and our rules for which values count, were refined after results on those cases had been seen, though nothing was fitted to them."}, "values": {"host_band_gap_eV": 3.06, "stable_charges": [2, 1, 0], "further_charges_may_be_stable": true, "transition_levels": [{"charges": "+2/+1", "rests_on": "a hydrogen-like model with r²SCAN's band mass", "above_valence_band_eV": 2.95, "below_conduction_band_eV": 0.11, "kind": "shallow donor"}, {"charges": "+1/0", "rests_on": "a hydrogen-like model with r²SCAN's band mass", "above_valence_band_eV": 3.03, "below_conduction_band_eV": 0.03, "kind": "shallow donor"}]}, "second_code": {"method": "For a random sample, VASP repeated this study in HSE06 with its own PAW files, from the same structures of r²SCAN's, which it relaxed. It shares the host's gap, the step from the supercell's k-point to the valence-band top, the permittivity and r²SCAN's changes in a larger supercell. It tried only the spins that r²SCAN had, and made no search for a lower state.", "formation_energy_from_the_elements_in_mid_gap": {"dft_eV": -2.72, "VASP_eV": -2.67, "difference_as_percent": 2.0}, "result": "Neither code has a settled deep level."}}, "DD-RSH-CAM": {"method": {"name": "DD-RSH-CAM supercell at one k-point, with the atoms relaxed from where r²SCAN left them after a search in PBEsol, and corrected for its size, with r²SCAN's changes of energy in a larger supercell of 175 atoms", "program": "Our DFT code, after the semilocal runs in VASP 6.6.1, with our own scripts for the search, the relaxations and the size correction", "known_error": "As it's run here, against 9 measured levels of interstitials (all in Si or Ge), this method was 0.23 eV off on average, or 20% of the gap (54% at worst), and mostly too high, where guessing mid-gap is 26% off. Any that it didn't find in the gap (2) count as at its edge. That missed our pass mark, since it lacked over a fifth of the levels. It gave no value for 1 more. The tests of the method as it's run here weren't blind: the calculation, and our rules for which values count, were refined after results on those cases had been seen, though nothing was fitted to them."}, "values": {"host_band_gap_eV": 4.49, "stable_charges": [2, 1, 0], "further_charges_may_be_stable": true, "transition_levels": [{"charges": "+2/+1", "rests_on": "a hydrogen-like model with r²SCAN's band mass", "above_valence_band_eV": 4.38, "below_conduction_band_eV": 0.11, "kind": "shallow donor"}, {"charges": "+1/0", "rests_on": "a hydrogen-like model with r²SCAN's band mass", "above_valence_band_eV": 4.46, "below_conduction_band_eV": 0.03, "kind": "shallow donor"}]}, "second_code": {"method": "For a random sample, VASP repeated this study in DD-RSH-CAM with its own PAW files, from the same structures of r²SCAN's, which it relaxed. It shares the host's gap, the step from the supercell's k-point to the valence-band top, the permittivity and r²SCAN's changes in a larger supercell. It tried only the spins that r²SCAN had, and made no search for a lower state.", "result": "Neither code has a settled deep level."}}}, "agreement": "The functionals r²SCAN, HSE06 and DD-RSH-CAM agree that this defect can turn positive (a donor level), and that it is stable at a charge of +2, +1 and 0. A level counts here however deep it is, and needn't dope the crystal. Further charges may be stable in each. Of the levels that can be compared, (+2/+1) differs most: r²SCAN, HSE06 and DD-RSH-CAM make it shallow by the same hydrogen-like model, and differ by 2% of the gap. These results aren't independent: the hybrids start from r²SCAN's structures and spins, or from each other's, and try no other charge, and r²SCAN takes HSE06's band edges.", "formation_energy_from_the_elements_in_mid_gap": {"about": "The guest comes from its element at 0 K, and any atom that it replaces returns to its own, so no compound limits their chemical potentials. The Fermi level is in the middle of HSE06's gap, and each method has its own lowest charge there. The elements have r²SCAN's structures and magnetic orders in each method, but for weak moments and moves worth under 0.05 eV, and any change that r²SCAN found in a larger supercell is added in each. Unless it's noted otherwise, the r²SCAN and rev-vdW-DF2 values are VASP's, shifted by our DFT code's difference from it on single points in r²SCAN. The HSE06 value comes from the same code and supercells as its levels, with no dispersion forces. The rev-vdW-DF2 value comes from single points in VASP on r²SCAN's structures and spins, at each charge within 0.5 eV of the lowest in r²SCAN. HSE06's and rev-vdW-DF2's formation energies haven't been checked against measurements.", "r²SCAN": {"program": "VASP, shifted towards our DFT code", "charge": 2, "energy_eV": -2.98}, "HSE06": {"program": "our DFT code", "charge": 2, "energy_eV": -2.72, "by_charge_with_fermi_level_at_valence_band_top_eV": {"+2": -5.78}}, "rev-vdW-DF2": {"program": "VASP, shifted towards our DFT code", "charge": 2, "energy_eV": -2.84}, "agreement": {"on_the_sign": "they agree", "spread_eV": 0.26, "spread_as_percent_of_the_mean_size": 9}}, "explaining_quantities": {"about": "These are for the first supercell, and the charges that came out stable, except those whose energy is only an estimate. Each functional relaxes from the last one's structure, and stops once it's predicted to gain under 8 meV more (16 in r²SCAN, after its first step), so distances may be a few hundredths of an Å off its own minimum, or still the last one's. One k-point can split bonds that should be equal, by as much as 6% for a soft centre in a narrow gap, and so a splitting of that size doesn't show a real distortion. A guest's move off its site may be false too. Orbitals are Kohn–Sham ones at the supercell's one k-point, which misses the band edges, and count from that functional's own valence-band top with no correction for the cell's charge, so they aren't transition levels. The nearest atoms needn't all be bonded.", "host_band_edges_on_r²SCAN's_structure_with_the_mean_potentials_aligned": {"r²SCAN": {"valence_band_top_eV": 0.0, "conduction_band_bottom_eV": 1.76}, "HSE06": {"valence_band_top_eV": -0.96, "conduction_band_bottom_eV": 2.07}}, "host_static_permittivity_in_r²SCAN_principal_values": [9.4, 9.4, 13.0], "r²SCAN": {"moments_and_shares": "within VASP's atomic spheres", "by_charge": {"+2": {"nearest_atoms_Å": {"O": [2.03, 2.06, 2.06, 2.24, 2.25, 2.26], "Zn": [2.42, 2.42, 2.43]}, "largest_move_of_a_host_atom_Å": 0.32, "the_cell's_moment_μB": 0, "highest_filled_orbital": {"eV": -0.26, "percent_on_the_guest": 0}, "lowest_empty_orbital": {"eV": 2.59, "percent_on_the_guest": 1}}}}, "HSE06": {"moments_and_shares": "Hirshfeld's and Voronoi's, in our DFT code", "by_charge": {"+2": {"nearest_atoms_Å": {"O": [2.03, 2.05, 2.05, 2.26, 2.26, 2.27], "Zn": [2.41, 2.42, 2.42]}, "largest_move_of_a_host_atom_Å": 0.32, "the_cell's_moment_μB": 0, "highest_filled_orbital": {"eV": -0.25, "percent_on_the_guest": 0}, "lowest_empty_orbital": {"eV": 3.9, "percent_on_the_guest": 1}}}}, "DD-RSH-CAM": {"moments_and_shares": "Hirshfeld's and Voronoi's, in our DFT code", "by_charge": {"+2": {"nearest_atoms_Å": {"O": [2.01, 2.03, 2.04, 2.27, 2.28, 2.28], "Zn": [2.41, 2.41, 2.42]}, "largest_move_of_a_host_atom_Å": 0.31, "the_cell's_moment_μB": 0, "highest_filled_orbital": {"eV": -0.17, "percent_on_the_guest": 0}, "lowest_empty_orbital": {"eV": 5.38, "percent_on_the_guest": 1}}}}}, "structure": {"host": {"relaxed_in": "r²SCAN", "relaxed_by": "our DFT code", "cell": {"a": 3.311, "c": 25.765}, "sites": [["Zn", "3a", 0, 0, 0], ["In", "3a", 0, 0, 0.2157], ["Ga", "3a", 0, 0, 0.4317], ["O", "3a", 0, 0, 0.0977], ["O", "3a", 0, 0, 0.3553], ["O", "3a", 0, 0, 0.5074], ["O", "3a", 0, 0, 0.9235]], "starting_structure": "a calculated one from the Materials Project"}, "defect_in_r²SCAN": {"supercell_vectors_Å": [[-4.966, -8.601, 0.0], [4.966, -8.601, 0.0], [-1.655, -4.779, 8.588]], "the_16_nearest_atoms_from_the_guest_by_charge_Å": {"+2": [["O", 1.54, -0.89, -0.99], ["O", -1.56, -0.89, -1.0], ["O", -0.01, 1.8, -1.0], ["O", 1.54, 0.9, 1.36], ["O", -0.01, -1.79, 1.37], ["O", -1.57, 0.9, 1.35], ["Zn", 1.88, -1.1, 1.05], ["Zn", -0.04, 2.19, 1.04], ["Zn", -1.92, -1.08, 1.03], ["In", -1.7, 0.98, -2.25], ["In", 1.68, 0.99, -2.27], ["In", -0.02, -1.95, -2.27], ["O", 0.01, -0.01, -3.22], ["O", -0.01, 1.95, 3.33], ["O", -1.69, -0.96, 3.33], ["O", 1.67, -0.97, 3.35]]}}}, "notes": {"on all the methods": ["Charges from +2 to 0 were calculated, in a supercell of 63 atoms whose images lie 9.9 Å apart. There, at one mean-value k-point, away from Γ, VASP relaxed 45 defect structures with PBEsol, and then, with r²SCAN, the best at each charge that the defect held. A relaxation stops, often at its first step in the second functional, once it is predicted to gain under 4 meV more in the first or 8 meV in the second (16 after its first step), and that gain is counted. One that runs out of steps may have up to 50 meV left. The size correction (after Kumagai and Oba) uses a static permittivity of 9.4 to 13.0 by axis. Of the structures in PBEsol, 24 began from random places, at a charge of +2. An earlier best structure at each such charge was also relaxed further in PBEsol, towards a tolerance of 0.2 meV. Where PBEsol left other forms near the best there, the lowest few were relaxed in r²SCAN too. That stage found no clearly lower state that is counted. Since the first supercell's size can decide between close structures, one more of them, at a charge of +2, was relaxed in r²SCAN in a larger one too. No clearly lower state came of that.", "No run was made at a negative charge, since the search stops where PBEsol shows no level of the defect's own for more electrons, so such a state isn't ruled out.", "Only its likeliest places and some random ones were calculated, so a lower one may have been missed.", "A guest that takes a host atom's site, and leaves that atom between the others, can count as this defect too, but the search often misses such forms. The values aren't compared with those of the two as separate defects, which may cost less.", "Only the nearest neighbours are listed, so longer bonds may be left out.", "Every value leaves out spin–orbit coupling, which in r²SCAN narrows the host's gap by 0.02 eV (1%).", "The host was relaxed with its symmetry kept. On a coarser k-mesh that both codes took, VASP's gap with the supercell's PAW files differs from our DFT code's in HSE06 by −0.051 eV (−1.7%), and in DD-RSH-CAM by −0.065 eV (−1.5%). The conduction-band bottom is set by our DFT code's gap, so depths below it from VASP's cells would change by as much against VASP's own.", "DD-RSH-CAM's share of exact exchange comes from the electronic permittivity in r²SCAN, and wasn't made self-consistent. Fitted to the screening in the random-phase approximation on r²SCAN's bands, its inverse range is 1.45 Å⁻¹.", "The search can still miss a lower structure. In 91 settled defects of a random sample, twelve further random starting structures at each charge that they held lowered the least energy at some Fermi level by over 0.1 eV in 11, in r²SCAN's first supercell. The median of those falls was 0.4 eV (17% of the gap), and the largest 1.9 eV. Counting unstable charges too, 27 of 424 states fell by over 0.1 eV. This record's search had one more round than was tested there, and how often that still misses a structure wasn't measured.", "To scale any error here, 0.1 eV is 3.3% of this crystal's gap in HSE06. The tests and other runs of ours that the methods' notes cite mostly used earlier builds of the programs."], "on r²SCAN": ["Aligned by the mean electrostatic potential, HSE06's valence-band top lies 0.96 eV below r²SCAN's, and its conduction-band bottom 0.32 eV above r²SCAN's, whose gap is 1.76 eV with the supercell's settings. Unless it is said below, a deep level stays put while those edges move, so its depth changes by that edge's shift.", "With r²SCAN, VASP also relaxed the states that are stable or nearly so in a larger supercell, of 175 atoms whose images lie 12.8 Å apart, and corrected them likewise. That changed their energies by −0.20 eV at +2. The results include those changes, while the structures are the first cell's. Any other charge takes the change of the nearest one that was repeated. Counting from the valence-band top, the first cell alone gave (+2/+1) shallow, about 0.11 eV from the conduction-band bottom by a hydrogen-like model; (+1/0) shallow, about 0.029 eV from the conduction-band bottom by a hydrogen-like model. A still larger cell might move the formation energy by up to as much again, either way.", "The level (+2/+1) is shallow: no deeper state of its electron was found by a search that began in PBEsol, and a hydrogen-like model with a calculated band mass of 0.23 free-electron masses binds it by roughly 0.11 eV. The level (+1/0) is shallow: no deeper state of its electron was found by a search that began in PBEsol, and a hydrogen-like model with a calculated band mass of 0.23 free-electron masses binds it by roughly 0.029 eV.", "At a charge of +2, it has 6 O at 2.03 to 2.26 Å and 3 Zn at 2.42 Å.", "These energies put the crystal 22 meV per atom above its competing phases of other formulas, which is within the functional's error, so it is taken as level with them, which narrows the chemical potentials' range or fixes them. From its element at 0 K, whatever else that would form, it costs 2.87 eV less.", "O₂ is taken as no richer than at 1000 K and 1 bar, and all else is at 0 K. With the Fermi level less than 1.56 eV above the valence-band top its energy is below zero, so it would form until it had pushed the Fermi level back.", "HSE06 often makes so wide a gap too narrow, by a few tenths of an eV or, in the widest, by over 2 eV, so levels may lie further from one edge or both than is given, and one just inside the true gap may be missed. The edges' error also passes into the formation energies of charged states, and of those with a shallow or localised carrier.", "The chemical potentials rest on energies at 0 K in r²SCAN, by our DFT code, of the elements, the host and any competing phases, each relaxed within its symmetry and searched for lower magnetic states in small cells. Those phases were picked from lists of known and predicted crystals by earlier calculations and learned potentials' estimates, so one may have been missed. Unmeasured cells that seem to be only the host with a little of the guest weren't counted.", "The potentials depend on a compound of which our lists have no measured structure. If it isn't really so stable, the defect would usually cost less."], "on HSE06": ["Our DFT code then relaxed the perfect cell and two of the defect's structures in HSE06, on the same lattice. The perfect cell's atoms moved by up to 0.01 Å, which gained 0.02 eV, and the defect's structures were given the same moves beforehand. The valence-band top and the gap of 3.06 eV are HSE06's by our DFT code for the crystal's own cell, whose atoms were relaxed likewise, but on a k-mesh and with its symmetry kept. That widened the gap by 0.03 eV.", "At each structure's end our DFT code searched for a lower electronic state, with the net spin free. The atoms were held in that search, so it can miss a state that is lower only once they have moved. For the states that count it found none more than 0.03 eV lower.", "With r²SCAN, VASP also relaxed the states that are stable or nearly so in a larger supercell, of 175 atoms whose images lie 12.8 Å apart, and corrected them likewise. That changed their energies by −0.20 eV at +2. HSE06 wasn't run in that cell, and its energies at those charges are given the same changes. Any other charge takes the change of the nearest one that was repeated.", "As the Fermi level rises through the gap, the defect's charge goes from +2 to +1, then 0. (+2/+1) is shallow: no deeper state of its electron was found, and a hydrogen-like model with a calculated band mass of 0.23 free-electron masses binds it by roughly 0.11 eV. (+1/0) is shallow: no deeper state of its electron was found, and a hydrogen-like model with a calculated band mass of 0.23 free-electron masses binds it by roughly 0.029 eV. No negative state was found to be stable in the gap.", "Counting from the valence-band top, the study from r²SCAN's energies, in HSE06's gap of 3.03 eV on r²SCAN's structure, has (+2/+1) shallow, about 0.11 eV from the conduction-band bottom by a hydrogen-like model; (+1/0) shallow, about 0.029 eV from the conduction-band bottom by a hydrogen-like model.", "At a charge of +2, it has 6 O at 2.03 to 2.27 Å and 3 Zn at 2.42 Å.", "In HSE06 some of the charge is in a band at a charge of +1, so that state is left out.", "The defect's own relaxation in HSE06 gained 0.03 eV at +2.", "These further numbers aren't settled. A state at a charge of +1 isn't counted, since some of the charge is in a band. If it is counted, then by HSE06's own states, at +2 and +1, (+2/+1) lies 0.25 eV inside the conduction band. The energy of so spread an electron depends on the cell. At its one k-point, the perfect crystal's lowest empty level lies 0.99 eV above the conduction-band bottom, and the electron gains up to 0.18 eV by exchange with itself.", "A shallow level's depth isn't the hybrid's own, since the model takes the mass and permittivity that the study in r²SCAN used. HSE06 often makes so wide a gap too narrow, by a few tenths of an eV or, in the widest, by over 2 eV, so levels may lie further from one edge or both than is given, and one just inside the true gap may be missed."], "on DD-RSH-CAM": ["Our DFT code then relaxed the perfect cell and two of the defect's structures in DD-RSH-CAM, on the same lattice. The perfect cell's atoms moved by up to 0.02 Å, which gained 0.06 eV, and the defect's structures were given the same moves beforehand. The valence-band top and the gap of 4.49 eV are DD-RSH-CAM's by our DFT code for the crystal's own cell, whose atoms were relaxed likewise, but on a k-mesh and with its symmetry kept. That widened the gap by 0.06 eV. DD-RSH-CAM's share of exact exchange falls from 100% at short range to 24% at long range, which is the inverse of the crystal's electronic permittivity, and is half way between at 0.3 Å.", "At each structure's end our DFT code searched for a lower electronic state, with the net spin free. The atoms were held in that search, so it can miss a state that is lower only once they have moved. For the states that count it found none more than 0.03 eV lower.", "With r²SCAN, VASP also relaxed the states that are stable or nearly so in a larger supercell, of 175 atoms whose images lie 12.8 Å apart, and corrected them likewise. That changed their energies by −0.20 eV at +2. DD-RSH-CAM wasn't run in that cell, and its energies at those charges are given the same changes. Any other charge takes the change of the nearest one that was repeated.", "As the Fermi level rises through the gap, the defect's charge goes from +2 to +1, then 0. (+2/+1) is shallow: no deeper state of its electron was found, and a hydrogen-like model with a calculated band mass of 0.23 free-electron masses binds it by roughly 0.11 eV. (+1/0) is shallow: no deeper state of its electron was found, and a hydrogen-like model with a calculated band mass of 0.23 free-electron masses binds it by roughly 0.029 eV. No negative state was found to be stable in the gap.", "Counting from the valence-band top, the study from r²SCAN's energies, in HSE06's gap of 3.0 eV, has (+2/+1) shallow, about 0.11 eV from the conduction-band bottom by a hydrogen-like model; (+1/0) shallow, about 0.029 eV from the conduction-band bottom by a hydrogen-like model.", "At a charge of +2, it has 6 O at 2.01 to 2.28 Å and 3 Zn at 2.41 Å.", "In DD-RSH-CAM some of the charge is in a band at a charge of +1, so that state is left out.", "The defect's own relaxation in DD-RSH-CAM gained 0.06 eV at +2.", "These further numbers aren't settled. A state at a charge of +1 isn't counted, since some of the charge is in a band. If it is counted, then by DD-RSH-CAM's own states, at +2 and +1, (+2/+1) lies 0.03 eV below the conduction-band bottom. The energy of so spread an electron depends on the cell. At its one k-point, the perfect crystal's lowest empty level lies 1.03 eV above the conduction-band bottom, and the electron gains up to 0.48 eV by exchange with itself.", "A shallow level's depth isn't the hybrid's own, since the model takes the mass and permittivity that the study in r²SCAN used. In our tests on oxides of Zn, Cd or main-group metals, DD-RSH-CAM's gap was usually wider than the measured one, in nine of them by 0.7 eV on average. So this gap may be too wide, and levels may lie nearer one edge or both than is given."]}, "run_times": ["HSE06 single point, with a search for lower states, in our DFT code (63 atoms): 171 s on 8 vCPUs (AMD EPYC).", "HSE06 relaxation, with a search for lower states, in our DFT code (63 atoms): 124 s on 8 vCPUs (AMD EPYC).", "HSE06 band edges of the host in our DFT code (7 atoms): 11 s on 16 vCPUs (AMD EPYC).", "HSE06 relaxation of the host's own cell in our DFT code (7 atoms): 36 s on 8 vCPUs (AMD EPYC).", "HSE06 band edges of the host in our DFT code (7 atoms): 19 s on 8 vCPUs (AMD EPYC).", "HSE06 relaxation, with a search for lower states, in our DFT code, 2 runs (64 atoms): 21 to 24 s each on one H200.", "DD-RSH-CAM single point, with a search for lower states, in our DFT code (63 atoms): 296 s on 8 vCPUs (AMD EPYC).", "DD-RSH-CAM relaxation, with a search for lower states, in our DFT code (63 atoms): 214 s on 8 vCPUs (AMD EPYC).", "DD-RSH-CAM band edges of the host in our DFT code (7 atoms): 19 s on 16 vCPUs (AMD EPYC).", "DD-RSH-CAM relaxation of the host's own cell in our DFT code (7 atoms): 60 s on 8 vCPUs (AMD EPYC).", "DD-RSH-CAM band edges of the host in our DFT code (7 atoms): 63 s on 8 vCPUs (Intel Xeon).", "DD-RSH-CAM relaxation, with a search for lower states, in our DFT code, 2 runs (64 atoms): 26 to 31 s each on one H200.", "HSE06 single point of a reference in our DFT code (2 atoms): 24 s on 8 vCPUs (AMD EPYC).", "r²SCAN single point, with a search for lower states, in our DFT code, 2 runs (63 to 64 atoms): 30 to 34 s each on 8 vCPUs (AMD EPYC).", "r²SCAN single point of a reference in our DFT code (2 atoms): 4 s on 8 vCPUs (AMD EPYC)."]}